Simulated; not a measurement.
{"formula": "Ta4InGeC2", "space_group": "P-6m2", "property": "Bader charges", "method": {"name": "r²SCAN, with Bader's analysis of the density", "program": "our DFT code", "known_error": "In our tests on over 100 crystals, our DFT code's and VASP's mean charges of an element differed by 0.01 e in the median, and by about 0.3 e at most, in perchlorates, where our DFT code's match a calculation with all the electrons."}, "notes": ["Sites are numbered by element in the order of the structure's list, and are given only where an element's atoms differ by 0.05 e or more.", "A Bader charge is not an oxidation state: in a salt it's usually smaller, and in an alloy it also counts how the atoms share the space.", "Our own script averages the atoms' charges, and gives any maximum of the density on a bond between two like atoms of a non-metal or metalloid to those atoms.", "Electrons between the atoms, as in an electride, count as an atom's unless the density has a maximum there.", "The values leave out spin–orbit coupling."], "structure": {"cell": {"a": 3.202, "c": 13.373}, "sites": [["Ta", "2g", 0, 0, 0.3539], ["Ta", "2h", "1/3", "2/3", 0.1779], ["In", "1a", 0, 0, 0], ["Ge", "1d", "1/3", "2/3", 0.5], ["C", "2i", "2/3", "1/3", 0.2649]], "relaxed_in": "r²SCAN", "starting_structure": "a calculated one from the Open Quantum Materials Database"}, "values": {"mean_charges_e": {"Ta": 1.39, "In": -0.53, "Ge": -0.98, "C": -2.02}, "charges_of_unlike_sites_e": {"Ta1": 1.49, "Ta2": 1.29}, "mean_basin_volumes_Å3": {"Ta": 13.7, "In": 22.5, "Ge": 18.9, "C": 11.3}}, "ground_state": {"method": "r²SCAN", "program": "our DFT code", "energy_above_hull_meV_per_atom": 46, "magnetic_order": "none"}, "run_times": {"this_property": ["Our DFT code, r²SCAN single point with Bader charges (8 atoms, 900 k-points): 36 s on 4 vCPUs (AMD EPYC)."]}}